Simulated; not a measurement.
{"formula": "Mg3CdTe4", "space_group": "P-43m", "property": "point defect", "of": {"defect": "Li on Cd's site"}, "method": {"name": "DD-RSH-CAM supercell at one k-point, with the atoms relaxed from where r²SCAN+rVV10 left them after a search in PBEsol, and corrected for its size, with r²SCAN+rVV10's changes of energy in a larger supercell of 96 atoms", "program": "VASP 6.6.1, with our DFT code for the band gap and the permittivities, and pydefect 0.10.1 for the correction", "known_error": "Four deep acceptors' levels were 0.4 to 1.2 eV deeper than measured; those tests had no larger supercell and no relaxation in the hybrid."}, "notes": ["Charges from +1 to −1 were calculated, in a supercell of 48 atoms whose images lie 11.2 Å apart. There, at one mean-value k-point, away from Γ, VASP relaxed eight defect structures with PBEsol, and then, with r²SCAN+rVV10, the best at each charge that the defect held. A relaxation stops, often at its first step in the second functional, once it is predicted to gain under 4 meV more in the first or 8 meV in the second, and that gain is counted. One that runs out of steps may have up to 50 meV left. The size correction (after Kumagai and Oba) uses a static permittivity of 7.9.", "This Li has no valence electron left to give once the defect's charge is −1, so at +1 the further holes are on the host's atoms, some of which may have formed a new bond. Only the nearest neighbours are listed, so longer bonds may be left out.", "The remaining notes are on the crystal's structure and ground state.", "The gap in r²SCAN+rVV10 is typically 20 to 30% too narrow, by our tests.", "With spin–orbit coupling a gap in r²SCAN+rVV10 is usually too narrow, so it needn't be nearer the real one than the gap without."], "caution": "Some of these results are doubtful; see the notes after them.", "values": {"host_band_gap_eV": 3.34, "stable_charges": [1, -1], "further_charges_may_be_stable": true, "transition_levels": [{"charges": "+1/-1", "above_valence_band_eV": 0.61, "below_conduction_band_eV": 2.73}]}, "structure": {"cell": {"a": 6.458}, "sites": [["Mg", "3c", 0, 0.5, 0.5], ["Cd", "1a", 0, 0, 0], ["Te", "4e", 0.253, 0.253, 0.253]], "relaxed_in": "r²SCAN+rVV10", "starting_structure": "an ordered model of a disordered alloy, made by putting other elements into a structure from the Materials Project or the Crystallography Open Database and relaxing it with the learned potential PET-OMat"}, "ground_state": {"method": "r²SCAN+rVV10", "program": "our DFT code", "energy_above_hull_meV_per_atom": 2, "magnetic_order": "none"}, "notes_on_the_results": {"notes": ["VASP then relaxed the perfect cell and four of the defect's structures in DD-RSH-CAM, on the same lattice but without dispersion forces. The perfect cell's atoms moved by up to 0.02 Å, which gained 0.01 eV, and the defect's structures were given the same moves beforehand. The valence-band top is the perfect cell's highest level, moved by r²SCAN's step from its k-point to the true top. The gap of 3.34 eV is DD-RSH-CAM's by our DFT code on r²SCAN's structure, less the 0.04 eV by which relaxing narrowed it at the cell's k-point. These values leave out spin–orbit coupling, which narrows the ground state's gap by 0.26 eV. DD-RSH-CAM's share of exact exchange falls from 100% at short range to 18% at long range, which is the inverse of the crystal's electronic permittivity, and is half way between at 0.4 Å.", "With r²SCAN+rVV10, VASP also relaxed the states that are stable or nearly so in a larger supercell, of 96 atoms whose images lie 15.8 Å apart, and corrected them likewise. That changed their energies by −0.04 eV at +1, −0.03 eV at 0 and −0.01 eV at −1. DD-RSH-CAM wasn't run in that cell, and its energies at those charges are given the same changes.", "As the Fermi level rises through the gap, the defect's charge goes from +1 to −1. (+1/−1) lies 0.61 eV above the valence-band top and 2.73 eV below the conduction-band bottom. It takes more than one electron at once, but there the charge 0 lies 0.04 eV higher, so near that a negative U isn't shown.", "Counting from the valence-band top, the study from r²SCAN+rVV10's energies, in HSE06's gap of 2.8 eV, has (0/−1) at 0.59 eV. That puts (0/−1) 2.17 eV below HSE06's conduction-band bottom. That study's energy at a charge of 0 isn't plain r²SCAN's, whose self-interaction tends to spread a carrier. The trapped hole's energy is taken from its orbital, as calculated in the same structure without that carrier.", "At a charge of −1, it has 4 Te at 2.76 Å, where Cd had 4 Te at 2.85 Å. At a charge of +1, it has 4 Te at 2.61 to 2.83 Å, where Cd had 4 Te at 2.85 Å, and lies 0.6 Å off the site, and 2 Te atoms have moved 1.0 Å off their sites.", "The defect's own relaxation in DD-RSH-CAM gained 0.04 eV at +1, 0.01 eV at 0 and 0.01 eV at −1. With self-interaction taken out, the study in r²SCAN traps a hole 0.59 eV from the valence-band top, at a charge of 0. Methods can differ by half an eV or more on such a carrier, even on one structure.", "The following capture's numbers are only for information, and aren't settled, since one of its two states isn't counted as stable. At a charge of 0 the defect can capture an electron from the conduction-band bottom, which frees 2.77 eV. The atoms then move, by 5.5 amu^½ Å in mass-weighted distance, and give 0.62 eV to phonons, so the emission peaks at 2.15 eV. Of that relaxation, 0.10 eV is the correction for the cell's size, mostly for the ions' polarisation beyond it. The motion and its forces are only those within the cell. By the forces that set off that motion, the phonons' mean energy is 22 meV, and so the Huang–Rhys factor is 28. That makes the band 0.28 eV wide at half its height in the cold, and 0.43 eV at 300 K. The two states' parabolas cross 1.9 eV up, which is the classical barrier to capture without light. Any error in DD-RSH-CAM's gap passes into these energies. This capture is at the level (0/−1), 0.57 eV above the valence-band top and 2.77 eV below the conduction-band bottom. That isn't among the levels above, since the state at a charge of 0 misses being stable by 0.04 eV where it comes nearest. In that state, with one unpaired electron and 71% of the atoms' spin on one Te, it has 3 Te at 2.69 Å, where Cd had 4 Te at 2.85 Å (of which 1 Te is now 3.45 Å away), and lies 0.3 Å off the site.", "No starting structure put a second hole into the first one's distortion, so a state with two may lie lower than any here, which would deepen its level or add one."]}, "run_times": {"this_property": ["Our DFT code, r²SCAN DFPT permittivity and Born charges with their ground state (8 atoms, 54 k-points, further k-points of its own for the field's response): 31 s on 4 vCPUs (AMD EPYC).", "Our DFT code, RPA@r²SCAN dielectric matrix at one q-point with its ground state (8 atoms, 4 k-points, 1,124 empty bands, 150 eV screening cutoff): 26 s on 16 vCPUs (Intel Xeon).", "Our DFT code, DD-RSH-CAM single point (8 atoms, 32 k-points): 12 s on 16 vCPUs (AMD EPYC).", "Our DFT code, r²SCAN single point, 2 runs (8 atoms): 12 s (32 k-points) and 12 s (128 k-points) on 4 vCPUs (Intel Xeon).", "Our DFT code, r²SCAN single point with band energies, 3 runs (8 atoms): from 7 s (5×5×5 k-mesh, bands at 4 k-points) to 13 s (32 k-points, bands at 19 k-points) on 4 vCPUs (Intel Xeon), summing to 28 s.", "Our DFT code, HSE06 single point (8 atoms, 32 k-points): 16 s on 16 vCPUs (AMD EPYC).", "Our DFT code, r²SCAN DFPT Γ-point phonons, permittivity and Born charges with their ground state (8 atoms, 54 k-points, further k-points of its own for the field's response): 99 s on 4 vCPUs (Intel Xeon 6975P-C).", "pydefect, finite-size charge corrections, 18 runs: 2 to 4 s each on 4 vCPUs, summing to 48 s.", "Its runs, timed or not, include those on the perfect crystal, and the semilocal search for the defect's structures."]}}